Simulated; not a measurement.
{"formula": "Hf3Nb2Sn3", "space_group": "P6_3/mcm", "property": "Mössbauer parameters", "of": {"nucleus": "119Sn"}, "method": {"name": "r²SCAN", "program": "dft", "known_error": "In our tests its isomer shifts missed 27 measured ones by 0.12 mm/s on average, and its splittings were typically a quarter off, and too large for tin(II)."}, "notes": ["The parameters are for atoms at rest. Velocities are for the γ ray of 23.87 keV. The splitting has the sign of eQVzz, for the excited level's tabulated quadrupole moment Q of −132 mb (Stone, IAEA, INDC(NDS)-0833, 2021).", "The isomer shift is against CaSnO₃ or SnO₂, from the density at the nucleus by a straight line that is fitted to the measured shifts of 27 sites. How well it ranks similar crystals hasn't been tested.", "Spin–orbit coupling is left out, which can move the gradients at and beside Hf and Sn. In our tests it moved some heavy elements' by next to nothing, and Bi's in Bi₂Se₃ by over half.", "Where the asymmetry is near 1, the signs and Vzz's axis say little."], "values": {"sites": {"Sn": {"isomer_shift_mm_per_s": 1.56, "quadrupole_splitting_mm_per_s": -0.96, "Vzz_1e21_V_per_m2": 10.5, "asymmetry": 0.83, "Vzz_axis": "along c"}}}, "structure": {"cell": {"a": 8.31, "c": 5.573}, "sites": [["Hf", "6g", 0.2448, 0, 0.25], ["Nb", "4d", "1/3", "2/3", 0], ["Sn", "6g", 0.6043, 0, 0.25]], "relaxed_in": "r²SCAN", "starting_structure": "a guess, made by putting other elements into another crystal's structure, and relaxing or resizing it with learned potentials"}, "ground_state": {"method": "r²SCAN", "program": "dft", "energy_above_hull_meV_per_atom": 0, "magnetic_order": "none"}, "notes_on_the_results": {"notes": ["By Löwdin's projections, Sn's valence shell holds 1.23 s and 3.06 p electrons, of which the p orbital along the axis of Vzz holds 0.96 electrons, and the two across it 1.05 each on average. These counts move charge from anions to cations, so they compare only between sites with like neighbours, and to about 0.03 electron. In our tests an imbalance of under 0.2 electron followed the gradient poorly. In a few test crystals an s electron was worth about +3.6 mm/s of shift, and a p electron −0.4."]}, "run_times": {"this_property": ["r²SCAN single point with electric field gradients (16 atoms, 768 k-points): 20 s on 16 vCPUs (AMD EPYC).", "r²SCAN single point with electric field gradients (16 atoms, 324 k-points): 48 s on 4 vCPUs (Intel Xeon).", "r²SCAN single point (16 atoms, 324 k-points): 74 s on 4 vCPUs (Intel Xeon).", "Together these used 13 vCPU-minutes."]}}